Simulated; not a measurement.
{"formula": "Sc2PdGe3", "space_group": "Cm", "property": "orbital make-up of the electronic states", "method": {"name": "r²SCAN, with Löwdin's projections of the states", "program": "our DFT code", "known_error": "In our tests on 61 crystals, our DFT code and VASP agreed within 0.05 eV on a centre and 1 point on a share nine times in ten, but another choice of orbitals often changes a share by 10 to 60% of itself, and typically moves a centre by 0.1 eV, or by 0.3 for an early metal's d and 0.7 for a metal's p."}, "notes": ["Our DFT code projects the states on free atoms' orbitals, made orthogonal by Löwdin's method, and our own script averages over energy, so counts and shares are approximate.", "A shell's centre is the mean energy of the middle 80% of its filled states, over all its element's atoms, and its marks are the means around their 10% and 90% points. Its count includes its share of the bonds, so a formally empty shell has one too.", "Energies are from the Fermi level, and states are counted down to −12 eV, or −17 for Sc 3d, Ge 4s and Ge 4p. A shell may have gaps between its marks, so its centre is a mean and needn't be a level. Weight in a distant band can pull a mark far out, and the centre too.", "Densities of states are of both spins, and are converged to about 5%, except beside narrow peaks and in dips. Those at the Fermi level are averaged over about 0.1 eV, so beside a steep edge they take in its tail.", "The rest of the states lies in shells that aren't named, such as most elements' outer s, or in no orbital, as between the atoms. Most metals' empty p shells aren't projected on, so their neighbours' counts and shares take in part of that weight.", "The d shell of Sc is wide enough to take in part of the neighbours' states, so its weight in the filled states and at the Fermi level can be too high."], "values": {"filled_shells": {"Sc 3d": {"electrons_per_atom": 1.9, "centre_eV": -1.88, "lower_mark_eV": -6.5, "upper_mark_eV": -0.2}, "Pd 4d": {"electrons_per_atom": 9.3, "centre_eV": -3.85, "lower_mark_eV": -5.2, "upper_mark_eV": -2.0}, "Ge 4s": {"electrons_per_atom": 1.4, "centre_eV": -8.9, "lower_mark_eV": -11.3, "upper_mark_eV": -3.3}, "Ge 4p": {"electrons_per_atom": 2.9, "centre_eV": -3.42, "lower_mark_eV": -7.4, "upper_mark_eV": -0.7}}, "states_at_the_fermi_level_per_eV_per_atom": 0.54, "mean_states_per_eV_per_atom_in_ranges_from_the_fermi_level": {"−1.5 to 0 eV": 0.53, "−0.3 to 0 eV": 0.55, "0 to 0.3 eV": 0.5, "0 to 1.5 eV": 0.43}, "shares_at_the_fermi_level_percent": {"Sc 3d": 52, "Ge 4p": 30, "Pd 4d": 7, "Ge 4s": 4, "the rest": 6}, "states_at_the_fermi_level_per_eV_per_atom_of_its_element": {"Sc 3d": 0.85, "Pd 4d": 0.23, "Ge 4s": 0.048, "Ge 4p": 0.32}}, "structure": {"cell": {"a": 10.334, "b": 4.043, "c": 6.549, "beta": 128.39}, "sites": [["Sc", "2a", 0, 0, 0], ["Sc", "2a", 0.1456, 0, 0.6537], ["Pd", "2a", 0.4076, 0, 0.2327], ["Ge", "2a", 0.4288, 0, 0.639], ["Ge", "2a", 0.7003, 0, 0.4165], ["Ge", "2a", 0.7365, 0, 0.0435]], "relaxed_in": "r²SCAN", "starting_structure": "a calculated one from the Alexandria database"}, "ground_state": {"method": "r²SCAN", "program": "our DFT code", "energy_above_hull_meV_per_atom": 114, "magnetic_order": "none"}, "notes_on_the_results": {"notes": ["Within 1.5 eV of the Fermi level the density of states, per eV and atom and averaged over about 0.1 eV, is highest (0.73) at the upper end of that range. Within 1.5 eV of the Fermi level it is lowest (0.25) at +0.95 eV."]}, "run_times": {"this_property": ["Our DFT code, r²SCAN single point with density of states (6 atoms, 10×10×10 k-mesh, 19×19×19 k-mesh for the density of states): 2.2 min on 16 vCPUs (Intel Xeon)."]}}